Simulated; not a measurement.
{"material": "amorphous SiO₂/largely crystalline HfO₂ with an oxide layer of 50% Al and 50% Tm", "family": "dipole layers between amorphous silica and largely crystalline hafnia", "design": {"dopant": "Tm", "codopant": "Al", "share": 50}, "added_cations_1e14_per_cm2": {"Al": 3.63, "Tm": 3.63}, "method": "Learned potentials made this structure. NEP89 quenched the two films, and PET-MAD relaxed them, and then, with every mass set to 25 u, melted the middle of the stack at 5000 K, held it at 3200 K for 4.5 ps, cooled it to 1400 K in 9 ps and then to 100 K, and relaxed it. r²SCAN in our DFT code at 500 eV (PAW, Γ point, dipole correction) then relaxed it for up to 12 steps, towards 0.12 eV/Å. Atoms tagged 0 stayed where the potentials put them, and those tagged 2 moved as one body. The undoped stacks' and crystalline oxides' values were calculated beforehand in our DFT code, with the same PAW files. A threshold shift is the vacuum step of a blank, which is the same stack with a layer of HfO₂, less this stack's. The learned potential is poor for open 4f shells, so it melted Lu in place of Tm, and only the DFT relaxation tells the two apart. There Tm is trivalent, with its 4f electrons held in the core, so their levels are left out of the gap.", "check_against_measurements": "This method missed its check: for six elements, differences between mean shifts were 0.32 V off, where 0.25 was allowed and predicting no change gives 0.44. That supports a large change's direction, and not its size. The other quantities are unchecked. Measured with Al alone, in other stacks: +40 mV for each 10¹⁴/cm² (Suarez-Segovia et al., IEEE Electron Device Letters), and +0.12 V for 0.56 nm of its oxide (Zheng et al., IEEE Transactions on Electron Devices, 2022). No measured shift was compared for Tm.", "limits": "There is no silicon channel, gate metal or fixed charge, and the layer was put at the interface by hand. The potentials have no explicit long-range electrostatics. PET-MAD's energies favour large dipoles more than r²SCAN's do, so it probably exaggerates differences between layers. The slab's free faces can set its gap. The melt's height is fixed by an assumed volume for each oxide, which the added thickness mostly repeats.", "note": "This is one small glass. Its step scatters from glass to glass by 0.6 to 1.2 V, depending on the layer, so only the mean of many is a prediction. A state's shares are as our DFT code divides it among the atoms, and another division would give other shares.", "caution": "Some of these results are doubtful; see the notes after them.", "zero_of_the_shifts": "The blank only adds HfO₂ to HfO₂, which should shift nothing, yet its vacuum step lies 0.26 ± 0.05 V from that of the stack with no layer, for an unknown cause. So the zero of these shifts is unsure by about that much, and those from the blank were mostly more negative than the measured ones. This layer's mean shift is negative from the blank and positive from the stack with no layer, so the calculation doesn't show which way it moves a threshold.", "threshold_shift_of_all_cells_V": {"mean": -0.088, "standard_error": 0.086, "cells": 127, "mean_from_the_stack_with_no_layer": 0.173}, "r2SCAN": {"vacuum_step_hafnia_less_silica_eV": -1.198, "slab_gap_eV": 3.979, "highest_filled_state_shares": {"Si": 0.0, "O": 0.96, "Hf": 0.04, "Tm": 0.0, "Al": 0.0}, "lowest_empty_state_shares": {"Si": 0.01, "O": 0.43, "Hf": 0.55, "Tm": 0.0, "Al": 0.01}, "threshold_shift_V": 0.347, "largest_force_left_eV_per_angstrom": 0.101, "dopants": {"Al": {"effective_coordination_number": 3.97, "oxygen_bond_angstrom": 1.779, "share_of_its_oxygens_on_Si": 0.19, "share_of_its_oxygens_on_Hf": 0.94}, "Tm": {"effective_coordination_number": 5.65, "oxygen_bond_angstrom": 2.229, "share_of_its_oxygens_on_Si": 0.63, "share_of_its_oxygens_on_Hf": 0.37}}, "Si_O_Si_bridges": 42, "oxygens_on_one_Si": 12, "O_O_bonds": 0}, "structure_from_the_learned_potentials": {"cell_angstrom": [10.5, 10.5, 29.0], "elements": "Si O Si O O O O O O Si O O O O Si Si O Si O Si O O O O Si O Si Si O O Si O O Si Si Si O O O Si O Si O O O Si Si Si Si O O O O O O O O O O O Si Si O O Si O O Si O O O O O O O Hf Hf O O Hf O O O Hf O O Hf O Hf O O Hf O Hf O O Hf Hf O O Hf O O Hf O O O O Hf Hf Hf O O O O O Hf O Hf O O O O O O O O Hf Hf O O O Hf Hf Hf O O O O O O Hf Hf O O Tm Al O O Al Tm Al O Tm Al O O O O O Tm O O O", "tags": "00010100001101010001111001111001111101100101001000011001000111011110001111212111112121212121211111221211212122221112212222211211122122121222122211111111111111111111", "positions_angstrom": [[9.522, 5.212, 6.581], [1.116, 10.161, 7.792], [8.882, 2.516, 6.574], [4.574, 9.529, 13.989], [2.77, 6.05, 5.749], [8.584, 2.374, 12.872], [8.828, 3.955, 5.797], [6.67, 3.954, 9.147], [2.35, 8.626, 5.866], [1.227, 9.735, 6.202], [0.161, 9.891, 13.388], [0.063, 5.018, 12.228], [7.623, 1.512, 6.307], [4.206, 8.422, 10.15], [9.323, 7.994, 6.521], [3.332, 4.445, 9.367], [2.025, 3.406, 5.486], [4.542, 7.228, 9.032], [2.175, 1.933, 7.537], [5.461, 0.4, 14.282], [0.648, 1.468, 9.748], [2.974, 0.187, 9.395], [2.638, 4.654, 12.826], [5.944, 7.46, 8.213], [6.15, 8.318, 6.833], [4.558, 1.65, 14.788], [9.461, 9.158, 14.209], [0.115, 8.092, 9.464], [6.357, 2.273, 11.058], [8.635, 5.38, 7.949], [1.447, 2.0, 6.08], [7.443, 8.769, 10.564], [6.457, 0.743, 13.064], [7.525, 8.001, 12.032], [9.484, 5.715, 11.217], [1.489, 4.112, 11.893], [1.71, 0.561, 5.359], [4.25, 3.138, 9.684], [6.007, 7.77, 12.533], [3.375, 7.465, 6.317], [9.518, 6.581, 5.738], [7.444, 1.605, 12.065], [7.717, 8.217, 6.413], [4.275, 5.764, 9.678], [3.365, 7.484, 7.942], [2.111, 4.739, 6.462], [2.836, 9.347, 10.321], [8.258, 4.146, 8.924], [6.875, 0.624, 7.473], [3.033, 4.495, 7.758], [9.944, 7.774, 8.027], [2.285, 9.961, 11.748], [0.936, 2.665, 12.438], [5.924, 9.937, 6.925], [8.842, 2.826, 8.172], [9.871, 9.436, 10.062], [4.935, 7.755, 5.862], [0.576, 4.932, 6.961], [10.242, 9.147, 5.832], [1.658, 8.352, 9.753], [8.34, 9.964, 9.891], [5.787, 2.683, 9.594], [5.98, 1.523, 8.466], [10.253, 6.786, 10.322], [4.753, 7.882, 13.525], [8.9, 4.463, 10.368], [8.277, 6.552, 11.943], [1.67, 0.915, 8.689], [10.326, 1.927, 6.202], [8.086, 10.448, 8.318], [1.997, 4.303, 10.318], [3.261, 7.631, 12.999], [5.988, 2.453, 17.627], [10.384, 5.889, 17.643], [1.518, 4.59, 23.637], [3.207, 2.232, 19.472], [8.524, 6.035, 22.107], [8.548, 4.866, 15.48], [8.586, 6.285, 20.013], [10.408, 6.936, 19.349], [3.154, 4.4, 15.946], [1.504, 1.247, 19.981], [6.767, 2.2, 21.631], [9.416, 9.856, 18.435], [1.512, 2.147, 23.574], [9.875, 7.727, 14.812], [3.267, 3.443, 23.213], [8.286, 2.957, 18.823], [6.768, 3.45, 23.217], [1.592, 6.058, 20.019], [5.022, 9.841, 23.633], [4.396, 2.926, 16.325], [10.265, 7.442, 21.616], [1.364, 4.572, 16.929], [8.691, 0.604, 19.945], [2.939, 1.863, 17.431], [9.017, 6.67, 16.249], [2.355, 8.535, 17.185], [6.772, 10.17, 21.82], [8.524, 9.847, 23.631], [6.874, 1.521, 19.236], [3.272, 4.914, 21.821], [2.181, 7.832, 15.389], [6.016, 8.947, 17.184], [10.268, 10.169, 21.81], [4.962, 1.234, 19.865], [3.266, 2.192, 21.625], [8.315, 2.351, 15.756], [5.022, 0.784, 22.111], [10.272, 8.696, 23.199], [1.519, 0.781, 22.098], [10.26, 2.196, 21.619], [2.61, 6.56, 17.773], [7.475, 5.662, 17.716], [7.163, 7.568, 15.864], [8.52, 2.154, 23.583], [5.022, 6.032, 22.11], [4.12, 9.393, 17.33], [3.273, 8.695, 23.203], [6.782, 7.448, 21.625], [3.275, 7.441, 21.621], [3.274, 10.166, 21.813], [5.016, 4.593, 23.641], [6.366, 10.451, 15.555], [4.918, 6.117, 19.974], [1.521, 7.399, 23.569], [8.945, 8.017, 17.924], [7.544, 3.805, 16.973], [10.233, 2.277, 19.494], [8.531, 7.404, 23.582], [6.771, 4.92, 21.828], [0.69, 5.248, 15.196], [8.519, 0.788, 22.105], [1.521, 6.027, 22.103], [6.685, 6.831, 19.321], [5.014, 2.15, 23.587], [7.602, 0.223, 17.686], [5.027, 7.4, 23.58], [8.521, 4.598, 23.638], [10.27, 4.914, 21.817], [0.813, 3.572, 18.653], [6.777, 8.697, 23.209], [10.267, 3.444, 23.209], [1.522, 9.841, 23.624], [10.447, 0.967, 17.851], [2.664, 5.94, 14.408], [3.267, 5.809, 19.277], [0.747, 2.768, 15.938], [3.489, 4.074, 18.9], [5.931, 6.245, 16.104], [0.279, 0.825, 11.656], [1.333, 1.3, 16.707], [0.724, 8.774, 18.681], [2.193, 9.397, 13.929], [7.912, 0.707, 15.977], [5.391, 7.055, 17.574], [4.866, 6.796, 14.75], [6.617, 8.786, 19.058], [9.104, 10.092, 15.484], [1.733, 10.265, 16.008], [9.87, 3.497, 14.364], [8.264, 8.96, 13.105], [8.372, 0.674, 11.007], [5.81, 4.445, 16.021]]}, "structure_after_r2SCAN": {"cell_angstrom": [10.5, 10.5, 29.0], "elements": "Si O Si O O O O O O Si O O O O Si Si O Si O Si O O O O Si O Si Si O O Si O O Si Si Si O O O Si O Si O O O Si Si Si Si O O O O O O O O O O O Si Si O O Si O O Si O O O O O O O Hf Hf O O Hf O O O Hf O O Hf O Hf O O Hf O Hf O O Hf Hf O O Hf O O Hf O O O O Hf Hf Hf O O O O O Hf O Hf O O O O O O O O Hf Hf O O O Hf Hf Hf O O O O O O Hf Hf O O Tm Al O O Al Tm Al O Tm Al O O O O O Tm O O O", "tags": "00010100001101010001111001111001111101100101001000011001000111011110001111212111112121212121211111221211212122221112212222211211122122121222122211111111111111111111", "positions_angstrom": [[9.522, 5.212, 6.581], [1.116, 10.161, 7.792], [8.882, 2.516, 6.574], [4.672, 9.369, 13.787], [2.77, 6.05, 5.749], [8.781, 2.145, 12.699], [8.828, 3.955, 5.797], [6.67, 3.954, 9.147], [2.35, 8.626, 5.866], [1.227, 9.735, 6.202], [0.205, 9.846, 13.362], [0.203, 4.932, 12.156], [7.623, 1.512, 6.307], [4.252, 8.448, 10.117], [9.323, 7.994, 6.521], [3.353, 4.431, 9.344], [2.025, 3.406, 5.486], [4.542, 7.228, 9.032], [2.175, 1.933, 7.537], [5.595, 0.201, 14.11], [0.64, 1.454, 9.741], [2.997, 0.197, 9.354], [2.849, 4.465, 12.57], [5.944, 7.46, 8.213], [6.15, 8.318, 6.833], [4.769, 1.47, 14.651], [9.598, 8.947, 14.13], [0.179, 8.049, 9.438], [6.429, 2.286, 11.042], [8.635, 5.38, 7.949], [1.447, 2.0, 6.08], [7.572, 8.623, 10.478], [6.561, 0.578, 12.884], [7.657, 7.896, 11.959], [9.612, 5.643, 11.175], [1.585, 3.997, 11.76], [1.71, 0.561, 5.359], [4.27, 3.134, 9.696], [6.126, 7.635, 12.35], [3.375, 7.465, 6.317], [9.518, 6.581, 5.738], [7.516, 1.507, 11.95], [7.717, 8.217, 6.413], [4.264, 5.766, 9.679], [3.365, 7.484, 7.942], [2.111, 4.739, 6.462], [2.867, 9.346, 10.258], [8.258, 4.146, 8.924], [6.875, 0.624, 7.473], [3.033, 4.495, 7.758], [9.944, 7.774, 8.027], [2.296, 9.913, 11.674], [1.021, 2.582, 12.366], [5.924, 9.937, 6.925], [8.842, 2.826, 8.172], [9.946, 9.398, 10.042], [4.935, 7.755, 5.862], [0.576, 4.932, 6.961], [10.242, 9.147, 5.832], [1.722, 8.322, 9.682], [8.397, 9.86, 9.815], [5.803, 2.679, 9.595], [5.98, 1.523, 8.466], [10.374, 6.716, 10.277], [4.862, 7.737, 13.317], [8.956, 4.418, 10.349], [8.434, 6.469, 11.937], [1.67, 0.915, 8.689], [10.326, 1.927, 6.202], [8.086, 10.448, 8.318], [1.955, 4.231, 10.173], [3.389, 7.457, 12.775], [6.278, 2.248, 17.415], [10.692, 5.614, 17.379], [1.888, 4.189, 23.295], [3.552, 1.913, 19.164], [8.893, 5.634, 21.765], [8.796, 4.594, 15.22], [8.94, 5.934, 19.709], [10.727, 6.663, 19.076], [3.415, 4.184, 15.656], [1.877, 0.905, 19.647], [7.136, 1.799, 21.289], [9.652, 9.571, 17.917], [1.881, 1.746, 23.232], [10.099, 7.501, 14.567], [3.636, 3.042, 22.871], [8.629, 2.662, 18.542], [7.138, 3.049, 22.876], [1.948, 5.724, 19.676], [5.391, 9.44, 23.292], [4.664, 2.776, 16.164], [10.635, 7.041, 21.274], [1.662, 4.317, 16.703], [9.048, 0.247, 19.58], [3.248, 1.56, 17.155], [9.285, 6.355, 16.008], [2.594, 8.253, 16.927], [7.141, 9.768, 21.478], [8.894, 9.446, 23.29], [7.205, 1.257, 18.99], [3.641, 4.513, 21.48], [2.298, 7.582, 15.152], [6.242, 8.654, 16.948], [10.637, 9.768, 21.468], [5.287, 0.889, 19.548], [3.636, 1.792, 21.284], [8.591, 2.059, 15.52], [5.391, 0.383, 21.77], [10.641, 8.295, 22.858], [1.888, 0.38, 21.757], [10.63, 1.795, 21.278], [2.943, 6.281, 17.456], [7.831, 5.368, 17.468], [7.444, 7.274, 15.576], [8.889, 1.753, 23.241], [5.391, 5.631, 21.768], [4.364, 9.094, 17.076], [3.642, 8.294, 22.862], [7.151, 7.047, 21.283], [3.644, 7.04, 21.279], [3.643, 9.764, 21.471], [5.385, 4.192, 23.3], [6.569, 10.171, 15.298], [5.288, 5.732, 19.647], [1.89, 6.998, 23.227], [9.166, 7.671, 17.721], [7.819, 3.542, 16.729], [10.567, 1.928, 19.176], [8.9, 7.003, 23.24], [7.14, 4.519, 21.486], [0.93, 4.993, 14.974], [8.889, 0.387, 21.763], [1.89, 5.626, 21.761], [7.042, 6.548, 19.026], [5.384, 1.749, 23.245], [7.754, -0.034, 17.453], [5.396, 6.999, 23.238], [8.89, 4.197, 23.296], [10.64, 4.513, 21.476], [1.153, 3.259, 18.392], [7.146, 8.296, 22.868], [10.636, 3.043, 22.867], [1.892, 9.44, 23.282], [10.777, 0.698, 17.54], [2.868, 5.731, 14.179], [3.636, 5.495, 18.922], [1.058, 2.518, 15.688], [3.855, 3.762, 18.451], [6.17, 6.014, 15.766], [0.165, 0.786, 11.621], [1.66, 1.061, 16.443], [0.971, 8.492, 18.306], [2.277, 9.196, 13.742], [8.062, 0.468, 15.773], [5.705, 6.745, 17.298], [5.025, 6.649, 14.533], [6.84, 8.494, 18.804], [9.277, 9.731, 15.56], [2.007, 10.021, 15.754], [10.161, 3.268, 14.174], [8.356, 8.863, 13.063], [8.374, 0.578, 10.88], [6.101, 4.229, 15.745]]}, "notes_on_the_results": {"known_limit": "Where our DFT code holds a lanthanide's 4f shell in the core, it uses pslibrary's PAW files with an added f projector. That projector was set by agreement with VASP, so a repeat in VASP isn't wholly independent. "}, "run_times": ["melt and quench of 2 cells with the learned potential PET-MAD, 64 runs (164 atoms): 3,037 to 5,929 s each on 4 vCPUs (AMD EPYC, Intel Xeon).", "r²SCAN relaxation in our DFT code, 127 runs (164 atoms): 94 to 840 s each on 16 vCPUs (AMD EPYC, Intel Xeon).", "HSE06 single point in our DFT code, 4 runs (164 atoms): 530 to 1,198 s each on 16 vCPUs (AMD EPYC, Intel Xeon)."]}